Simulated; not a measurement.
{"formula": "Y3VO5(OH)3", "space_group": "P2_1/m", "property": "lattice thermal conductivity", "of": {"temperature_K": 300}, "method": {"name": "the phonons' Boltzmann equation with three-phonon, four-phonon and isotope scattering but none by spins, and wave-like tunnelling between branches, on forces from r²SCAN+U", "program": "The DFT code, and phono3py 4.13, with our own scripts for the force constants, the four-phonon rates and the isotopes' scattering", "known_error": "In our test of r²SCAN near 300 K on 44 crystals that are bonded in three dimensions, it lay typically 13% above single crystals' measured values and 50% above polycrystals', and one in ten was off by a factor of 2. None of those was a metal or a magnet, or held hydrogen. Our first tests had four-phonon rates from the quartic constants alone. With this record's method, on r²SCAN's or r²SCAN+rVV10's forces from the DFT code, 68 crystals' conductivities near 300 K lay a median of 12% above their measured values, and missed them by a factor of 1.3 on average. Most of those have no molecular ion."}, "notes": ["The crystal is taken as perfectly ordered, and any mixing of its elements on one kind of site, as in a solid solution, would usually lower the conductivity, and greatly if their masses differ widely.", "The conductivity is a mean over directions, for the perfect lattice as it is at 0 K, whether or not that survives to this temperature.", "The force constants were fitted to the forces in 70 randomly displaced supercells, with Born charges found by perturbation theory with PBEsol+U, on the crystal as relaxed in that, with a U of 2.4 eV on V.", "The forces are those of the ferromagnetic state that was calculated, at 0 K. Heat that the spins carry is left out, and so is their scattering of phonons. That scattering would lower the lattice's part, above all where the spins are disordered. In our test at 300 K, MnF₂, MnO and MnTe, and NiO and Fe₂O₃ with a U, came out at 0.7 to 1.4 times their measured conductivities, but Cr₂O₃ at 3.4 times.", "The strongest bonds set the cubic forces' share, which says little of a loosely held atom.", "The carriers' medians are weighted by the heat that each mode carries, and that of the free path needn't be the product of the other two. These medians follow whichever modes still carry the heat, so more scattering can raise them.", "Branches are counted from the lowest at each wavevector.", "The phonons' mesh has 147 wavevectors, and a listed mode's share of the heat is that of all its equivalent wavevectors together. The modes nearest Γ also stand for the longer waves that the mesh misses, so their shares, and those of the lowest frequencies, depend on the mesh.", "Tunnelling between branches is in the conductivity, and is left out of the shares of the heat and of the medians.", "Hydrogen's zero-point motion is large, and its effect on the force constants is left out. In our test, r²SCAN gave LiH 1.5 times its measured conductivity, and NaH 3 times a pressed pellet's.", "An element's sites are numbered in the order in which the structure lists them.", "The heat capacity and the diffusivity too are the vibrations' alone.", "Wavevectors q are in the reciprocal axes of the conventional cell.", "The remaining notes are on the crystal's structure and ground state.", "r²SCAN+U can choose the wrong magnetic order, or give one to a crystal that really has none.", "A U can give moments to a compound with one d electron that really has none, as it does the metal SrVO₃, and VO₂, whose ions really pair."], "caution": "The crystal's structure or ground state is in some doubt; see the notes after the results.", "structure": {"cell": {"a": 5.538, "b": 10.292, "c": 5.908, "beta": 105.21}, "sites": [["Y", "2e", 0.229, 0.25, 0.2035], ["Y", "4f", 0.3145, 0.0394, 0.6949], ["V", "2e", 0.8125, 0.25, 0.5399], ["O", "2e", 0.4309, 0.25, 0.894], ["O", "2e", 0.9309, 0.25, 0.8361], ["O", "4f", 0.004, 0.6251, 0.5971], ["O", "4f", 0.2715, 0.02, 0.0639], ["O", "4f", 0.4589, 0.6303, 0.5395], ["H", "2e", 0.6104, 0.25, 0.9139], ["H", "4f", 0.1569, 0.5451, 0.0907]], "relaxed_in": "r²SCAN+U (U = 1 eV on V)", "starting_structure": "a calculated one from the Materials Project"}, "values": {"conductivity_W_per_m_K": 3.9, "conductivity_by_axis_W_per_m_K": {"a": 4.7, "b": 2.9, "c": 4.2}, "principal_conductivities_W_per_m_K": [2.9, 4.1, 4.7], "isotopically_pure_conductivity_W_per_m_K": 3.9, "conductivity_in_100_nm_grains_W_per_m_K": 2.8, "conductivity_by_axis_within_one_100_nm_grain_W_per_m_K": {"a": 3.4, "b": 2.4, "c": 2.8}, "frequency_below_which_heat_is_carried_in_100_nm_grains_cm-1": {"50%": 75, "90%": 233}, "percent_of_heat_by_the_lowest_three_branches_in_100_nm_grains": 61, "lattice_thermal_diffusivity_mm2_per_s": 1.5, "isochoric_heat_capacity_MJ_per_m3_K": 2.63, "heat_carriers": {"median_free_path_nm": 28, "median_speed_km_per_s": 3.3, "median_lifetime_ps": 8.6, "percent_of_heat_capacity_that_carries_half_the_heat": 0.57}, "frequency_below_which_heat_is_carried_cm-1": {"50%": 63, "90%": 169}, "percent_of_heat_by_frequency_cm-1": {"0 to 50": 27, "50 to 100": 50, "100 to 150": 10, "150 to 200": 4, "200 to 250": 1, "250 to 300": 1, "300 to 350": 1, "over 350": 4}, "percent_of_heat_by_branch": {"1": 18, "2": 32, "3": 20, "4": 6, "5": 7, "6": 2, "7 to 90": 15}, "modes_that_carry_the_most_heat": [{"branch": 3, "at": "q = (0, 0, 1/7)", "equivalent_wavevectors": 2, "frequency_cm-1": 56, "speed_km_per_s": 6.5, "lifetime_ps": 22, "percent_of_heat": 7.3}, {"branch": 2, "at": "q = (1/7, 0, 0)", "equivalent_wavevectors": 2, "frequency_cm-1": 33, "speed_km_per_s": 3.6, "lifetime_ps": 41, "percent_of_heat": 4.6}, {"branch": 3, "at": "q = (1/7, 0, 0)", "equivalent_wavevectors": 2, "frequency_cm-1": 63, "speed_km_per_s": 6.7, "lifetime_ps": 12, "percent_of_heat": 4.6}, {"branch": 2, "at": "q = (0, 0, 1/7)", "equivalent_wavevectors": 2, "frequency_cm-1": 31, "speed_km_per_s": 3.6, "lifetime_ps": 39, "percent_of_heat": 4.0}, {"branch": 3, "at": "q = (1/7, 0, −1/7)", "equivalent_wavevectors": 2, "frequency_cm-1": 72, "speed_km_per_s": 6.5, "lifetime_ps": 11, "percent_of_heat": 4.0}, {"branch": 2, "at": "q = (1/7, 0, −1/7)", "equivalent_wavevectors": 2, "frequency_cm-1": 39, "speed_km_per_s": 3.7, "lifetime_ps": 31, "percent_of_heat": 3.6}, {"branch": 5, "at": "q = (0, 1/3, 1/7)", "equivalent_wavevectors": 4, "frequency_cm-1": 89, "speed_km_per_s": 5.4, "lifetime_ps": 5.2, "percent_of_heat": 2.7}, {"branch": 2, "at": "q = (1/7, 1/3, 0)", "equivalent_wavevectors": 4, "frequency_cm-1": 58, "speed_km_per_s": 4.0, "lifetime_ps": 8.7, "percent_of_heat": 2.4}], "heat_capacity_weighted_anharmonic_linewidth_percent_of_frequency": 2.7, "cubic_forces_at_classical_thermal_displacements_percent_of_harmonic": 17, "four_phonon_percent_of_heat_carrying_phonons_scattering": 7, "tunnelling_percent_of_conductivity": 13}, "ground_state": {"method": "r²SCAN+U", "program": "dft", "energy_above_hull_meV_per_atom": 0, "magnetic_order": "ferromagnetic", "kind_of_order_is_decided_in_this_method": false}, "notes_on_the_results": {"notes": ["The isotopes' scattering is by Tamura's formula, with each atom's density of modes from our own sum over 11,111 wavevectors, in place of phono3py's widths.", "The four-phonon rates are our own sum of the golden rule. Beside the quartic constants, their amplitude has the cubic ones in second order, which cancel much of the quartic term where stiff bonds swing.", "Resonances, which the three-phonon rates already count, are subtracted from the four-phonon ones, and a rate that then falls below zero is set to zero.", "The direction of the lowest principal value lies along b.", "The conductivity along b may not be converged, since the mesh of phonons has no more wavevectors along b than the coarser one that checks it.", "The conductivity would be 7% higher without four-phonon scattering, and unchanged in the relaxation-time approximation.", "Our own correction for the longest sound waves, which phono3py's mesh samples poorly, gives 18% of the conductivity.", "The grains' walls are taken to scatter every phonon. The conductivity in grains includes 0.49 W/(m K) of tunnelling, which was calculated again with the walls' scattering added to the modes' widths. The values by axis within one grain include tunnelling.", "Tunnelling isn't calculated again for the mean values without four-phonon scattering and with one isotope of each element, but is held at 0.49 W/(m K).", "By the fitted force constants, the lowest optical mode at Γ is 81 cm⁻¹, with 68% of its kinetic energy on Y (66% on Y2) and 28% on O (14% on O2); and the lowest mode of the waves that double the cell, at q = (0, 1/2, 0), is 46 cm⁻¹, moving the atoms mostly along a, with 58% of its kinetic energy on Y (40% on Y2 and 18% on Y1), 30% on O and 11% on V. A mode can be low because its atoms are heavy, so these shares needn't show which atom is held most loosely.", "A separate calculation of its harmonic spectrum, by frozen waves, found no imaginary mode at its own wavevectors.", "The remaining notes are on the crystal's structure and ground state.", "The magnetic order is undecided, since the lowest states are too close to rank with confidence.", "The gap depends on the order: in r²SCAN+U and on the same k-points, another state, with opposed spins and no net moment, has a gap that is 0.07 eV wider."]}, "run_times": {"this_property": ["Drawing of randomly displaced supercells: 3 s on 4 vCPUs (Intel Xeon).", "r²SCAN+U single point, 74 runs (spin-polarised): from 18 s (90 atoms, 6 k-points) to 3.5 min (150 atoms, 12 k-points) on 16 vCPUs, summing to 90 min.", "PBEsol+U single point, 2 runs (30 atoms, 32 k-points, spin-polarised): 19 to 23 s each on 4 vCPUs (AMD EPYC).", "PBEsol+U single point (30 atoms, 126 k-points, spin-polarised): 18 s on 16 vCPUs (AMD EPYC).", "PBEsol+U search for the lowest filling of the orbitals (30 atoms, 12 k-points, spin-polarised, light settings): 34 s on 4 vCPUs (AMD EPYC).", "PBEsol+U relaxation (30 atoms, 32 k-points, spin-polarised, 6 steps): 23 s on 16 vCPUs (AMD EPYC).", "PBEsol+U single point with band energies, 3 runs (30 atoms, 126 k-points, spin-polarised): from 19 s (bands at 15 k-points) to 48 s (bands at 98 k-points) on 16 vCPUs (AMD EPYC), summing to 90 s.", "PBEsol+U DFPT permittivity and Born charges with their ground state (30 atoms, 48 k-points, further k-points of its own for the field's response, spin-polarised): 38 s on 16 vCPUs (AMD EPYC).", "phono3py and our own script, phonon Boltzmann transport with three-phonon scattering and randomly sampled four-phonon processes, after a fit of force constants to given forces (30 atoms, 147 three-phonon q-points): 39 min on 16 vCPUs (AMD EPYC).", "Together these used 35 vCPU-hours."]}}